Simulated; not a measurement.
{"formula": "Li2W2O7", "space_group": "P-1", "property": "point defect", "of": {"defect": "Li vacancy", "site": ["Li", "2i", 0.3093, 0.2394, 0.4046]}, "method": {"name": "HSE06 supercell at one k-point, with the atoms held where r²SCAN left them after a search in PBEsol, and corrected for its size", "program": "VASP 6.6.1, with our DFT code for the band gap and the permittivities, and pydefect 0.10.1 for the correction", "known_error": "This sort of defect wasn't checked systematically, but donors' levels deeper than 0.1 eV were 0.3 eV from measured ones on average, and anion vacancies' 0.5 eV; it binds localised holes less deeply than our study in r²SCAN, by up to 2 eV in the widest gaps."}, "notes": ["Charges from +1 to −1 were calculated, in a supercell of 88 atoms whose images lie 9.6 Å apart. There, at one mean-value k-point, away from Γ, VASP relaxed nine defect structures with PBEsol, and then, with r²SCAN, the best at each charge that the defect held. A relaxation stops, often at its first step in the second functional, once it is predicted to gain under 4 meV more in the first or 8 meV in the second, and that gain is counted. One that runs out of steps may have up to 50 meV left. The size correction (after Kumagai and Oba) uses a static permittivity of 5.9 to 11.6 by axis. Of two sites it is on the one that is lowest at a charge of −1, by 0.27 eV in PBEsol. Its other charges were started only there, and on another site its levels may differ.", "Only the nearest neighbours are listed, so longer bonds may be left out.", "The remaining notes are on the crystal's structure and ground state.", "In a wide-gap oxide of Ti, V, Nb, Ta, Mo or W, the gap in r²SCAN is typically 0 to 15% below the measured edge of absorption, by our tests."], "caution": "Some of these results are doubtful; see the notes after them.", "structure": {"cell": {"a": 5.06, "b": 7.049, "c": 8.33, "alpha": 69.66, "beta": 77.44, "gamma": 84.82}, "sites": [["Li", "2i", 0.3093, 0.2394, 0.4046], ["Li", "2i", 0.1409, 0.5024, 0.7666], ["W", "2i", 0.1873, 0.9507, 0.8354], ["W", "2i", 0.3017, 0.7466, 0.3221], ["O", "2i", 0.0497, 0.1063, 0.6323], ["O", "2i", 0.0799, 0.7118, 0.8679], ["O", "2i", 0.1801, 0.9144, 0.0749], ["O", "2i", 0.1789, 0.5217, 0.3201], ["O", "2i", 0.3553, 0.6868, 0.5362], ["O", "2i", 0.3529, 0.2522, 0.7999], ["O", "2i", 0.4607, 0.0623, 0.266]], "relaxed_in": "r²SCAN", "starting_structure": "a calculated one from the Materials Project"}, "values": {"host_band_gap_eV": 5.11, "stable_charges": [1, 0, -1], "transition_levels": [{"charges": "+1/0", "above_valence_band_eV": 0.85, "below_conduction_band_eV": 4.26}, {"charges": "0/-1", "above_valence_band_eV": 0.89, "below_conduction_band_eV": 4.22}]}, "ground_state": {"method": "r²SCAN", "program": "our DFT code", "energy_above_hull_meV_per_atom": 0, "magnetic_order": "none"}, "notes_on_the_results": {"notes": ["VASP then ran HSE06 on three of the defect's structures and on the perfect cell, with the atoms held. Those are the states that were stable in r²SCAN or might become so, and the hybrid hasn't tested any other charge. The valence-band top is the perfect cell's highest level, moved by r²SCAN's step from its k-point to the true top, and the gap of 5.1 eV is HSE06's by our DFT code. These values leave out spin–orbit coupling, which narrows the ground state's gap by 0.03 eV.", "As the Fermi level rises through the gap, the defect's charge goes from +1 to 0, then −1. (+1/0) lies 0.85 eV above the valence-band top and 4.26 eV below the conduction-band bottom. (0/−1) lies 0.89 eV above the valence-band top and 4.22 eV below the conduction-band bottom.", "Counting from the valence-band top, the study from r²SCAN's energies, in the same gap, has (+1/0) unsettled at 0.24 eV; (0/−1) at 1.38 eV. That study's energy at a charge of 0 isn't plain r²SCAN's, whose self-interaction tends to spread a carrier. The trapped hole's energy is taken from its orbital, as calculated in the same structure without that carrier.", "At a charge of −1, its 4 nearest O (at first 1.97 to 2.03 Å away) move about 0.1 Å outwards. At a charge of 0, with one unpaired electron and 61% of the atoms' spin on one O, its 4 nearest O (at first 1.97 to 2.03 Å away) move about 0.1 Å outwards. At a charge of +1, one O atom nearby moves 1.1 Å, and then has 1 O at 1.45 Å.", "At a charge of +1, HSE06 leaves a force of 1.0 eV/Å, net of any in the perfect cell, on an atom, so that state might gain up to some tenths of an eV by relaxing. With self-interaction taken out, the study in r²SCAN traps a hole 1.38 eV from the valence-band top, at a charge of 0. Methods can differ by half an eV or more on such a carrier, even on one structure.", "The charge 0 is stable by only 0.02 eV, which is within this method's error, so it may not be stable at all. In the study in r²SCAN, the last hole at a charge of +1 is bound hardly more deeply, if at all, than one that traps itself in the perfect crystal, which gains 0.91 eV with its self-interaction avoided. So it may belong or pass to the host, and that charge may not be stable. In such a compound of W, HSE06's gap may be too wide as well as too narrow, and the levels' depths err with it.", "The remaining notes are on the crystal's structure and ground state.", "The crystal's relaxation moved far from the starting structure."]}, "run_times": {"this_property": ["Our DFT code, r²SCAN single point (22 atoms, 45 k-points): 18 s on 4 vCPUs (AMD EPYC).", "Our DFT code, HSE06 single point with band energies (22 atoms, 24 k-points, bands at 4 k-points): 87 s on 16 vCPUs (AMD EPYC).", "Our DFT code, r²SCAN single point with band energies (22 atoms, 72 k-points, bands at 4 k-points): 10 s on 16 vCPUs (AMD EPYC).", "Our DFT code, r²SCAN DFPT Γ-point phonons, permittivity and Born charges with their ground state (22 atoms, 45 k-points, further k-points of its own for the field's response): 45 s on 16 vCPUs (AMD EPYC).", "pydefect, finite-size charge corrections, 18 runs: 2 to 4 s each on 4 vCPUs, summing to 47 s.", "Its runs, timed or not, include those on the perfect crystal, and the semilocal search for the defect's structures."]}}